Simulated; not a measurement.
{"formula": "BaPt2S3", "space_group": "P4_12_12", "property": "electric field gradients and quadrupole couplings", "method": {"name": "r²SCAN", "program": "dft", "known_error": "In our tests on 74 crystals, 83 quadrupole couplings of various elements lay typically 10% from the measured ones, and within 25% four times in five, though small ones can be far off."}, "notes": ["The gradients are for atoms at rest. Vzz is the tensor's principal value of largest size. A coupling is the size of eQVzz/h, for the isotope's tabulated quadrupole moment Q (Stone, IAEA, INDC(NDS)-0833, 2021). A site's number counts its element's sites in the structure's order.", "Spin–orbit coupling is left out, which can move the gradients at and beside Pt. In our tests it moved some heavy elements' by next to nothing, and Bi's in Bi₂Se₃ by over half.", "The remaining notes are on the crystal's structure and ground state.", "The gap in r²SCAN is typically 20 to 30% too narrow, by our tests."], "caution": "Some of these results are doubtful; see the notes after them.", "values": {"sites": {"Ba1": {"Vzz_1e21_V_per_m2": 4.38, "asymmetry": 0.08, "isotope": "137Ba", "quadrupole_coupling_size_MHz": 25.0, "highest_NQR_line_MHz": 12.5}, "Ba2": {"Vzz_1e21_V_per_m2": 3.4, "asymmetry": 0.92, "isotope": "137Ba", "quadrupole_coupling_size_MHz": 19.4, "highest_NQR_line_MHz": 11.0}, "Pt1": {"Vzz_1e21_V_per_m2": null}, "Pt2": {"Vzz_1e21_V_per_m2": null}, "Pt3": {"Vzz_1e21_V_per_m2": null}, "Pt4": {"Vzz_1e21_V_per_m2": null}, "S1": {"Vzz_1e21_V_per_m2": -11.0, "asymmetry": 0.84, "Vzz_axis": "at 90° to its shortest bond (to Pt)", "isotope": "33S", "quadrupole_coupling_size_MHz": 18.4, "highest_NQR_line_MHz": 10.2}, "S2": {"Vzz_1e21_V_per_m2": -8.71, "asymmetry": 0.25, "Vzz_axis": "at 64° to its shortest bond (to Pt)", "isotope": "33S", "quadrupole_coupling_size_MHz": 14.6, "highest_NQR_line_MHz": 7.38}, "S3": {"Vzz_1e21_V_per_m2": 10.7, "asymmetry": 0.92, "Vzz_axis": "at 26° to its shortest bond (to Pt)", "isotope": "33S", "quadrupole_coupling_size_MHz": 17.9, "highest_NQR_line_MHz": 10.1}, "S4": {"Vzz_1e21_V_per_m2": -7.2, "asymmetry": 0.33, "Vzz_axis": "at 65° to its shortest bond (to Pt)", "isotope": "33S", "quadrupole_coupling_size_MHz": 12.1, "highest_NQR_line_MHz": 6.15}, "S5": {"Vzz_1e21_V_per_m2": -7.84, "asymmetry": 0.38, "Vzz_axis": "at 64° to its shortest bond (to Pt)", "isotope": "33S", "quadrupole_coupling_size_MHz": 13.2, "highest_NQR_line_MHz": 6.74}}}, "structure": {"cell": {"a": 11.127, "c": 13.214}, "sites": [["Ba", "4a", 0.1057, 0.1057, 0], ["Ba", "8b", 0.1015, 0.6777, 0.9983], ["Pt", "4a", 0.3865, 0.3865, 0], ["Pt", "4a", 0.6108, 0.6108, 0], ["Pt", "8b", 0.0399, 0.3652, 0.1164], ["Pt", "8b", 0.1426, 0.2309, 0.3679], ["S", "4a", 0.9018, 0.9018, 0], ["S", "8b", 0.0946, 0.0984, 0.761], ["S", "8b", 0.105, 0.6756, 0.2314], ["S", "8b", 0.1118, 0.6801, 0.731], ["S", "8b", 0.1141, 0.6786, 0.4978]], "relaxed_in": "r²SCAN", "starting_structure": "a calculated one from the Materials Project"}, "ground_state": {"method": "r²SCAN", "program": "dft", "energy_above_hull_meV_per_atom": 0, "magnetic_order": "none"}, "notes_on_the_results": {"notes": ["In 10²¹ V/m², Vzz comes out as +23.8 (asymmetry 0.12) at Pt1, +16.7 (asymmetry 0.33) at Pt2, +21.1 (asymmetry 0.36) at Pt3 and +23.9 (asymmetry 0.14) at Pt4. That isn't given as a value, since it's what is left of large parts that cancel, on which our codes have disagreed.", "By Löwdin's projections, S1's p orbital along the axis of Vzz holds 1.73 electrons, and the two across it 1.46 each on average; S2's p orbital along the axis of Vzz holds 1.63 electrons, and the two across it 1.44 each on average; S3's p orbital along the axis of Vzz holds 1.40 electrons, and the two across it 1.64 each on average. These counts move charge from anions to cations, so they compare only between sites with like neighbours, and to about 0.03 electron. In our tests such counts followed large changes of a gradient, but not always those of about 10%.", "Where the asymmetry is near 1, Vzz's sign and axis say little."]}, "run_times": {"this_property": ["r²SCAN single point with electric field gradients (72 atoms, 36 k-points): 70 s on 16 vCPUs (AMD EPYC).", "r²SCAN single point (72 atoms, 36 k-points): 1.7 min on 16 vCPUs (AMD EPYC).", "Together these used 45 vCPU-minutes."]}}